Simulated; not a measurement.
{"formula": "Ba3Sc2HfO9", "space_group": "P-3m1", "property": "magnetocrystalline anisotropy and orbital moments", "method": {"name": "r²SCAN with spin–orbit coupling, by second variation with a local stand-in for r²SCAN's exchange–correlation kernel in the spins' response", "program": "dft", "known_error": "On 20 ferromagnetic metals in our tests, given their measured structures and orders, it had the measured easy direction for 15 and the anisotropy constant within a factor of two for 10, but another order can reverse its sign."}, "notes": ["These values belong to the calculated collinear order, which may well not be the real one, and another order would have others.", "The finest k-mesh has 1,920 points, with 126 empty bands and a smearing of 0.1 eV.", "An element's sites are numbered as they come in the structure.", "The remaining notes are on the crystal's structure and ground state.", "Without a U, r²SCAN can turn an insulating oxide or halide with moments into a metal.", "r²SCAN can give a metal moments that are too large, or that the real one lacks, and can choose the wrong order."], "structure": {"cell": {"a": 5.908, "c": 7.255}, "sites": [["Ba", "1a", 0, 0, 0], ["Ba", "2d", "1/3", "2/3", 0.33], ["Sc", "2d", "1/3", "2/3", 0.8291], ["Hf", "1b", 0, 0, 0.5], ["O", "3e", 0.5, 0, 0], ["O", "6i", 0.1654, 0.8346, 0.6656]], "relaxed_in": "r²SCAN", "starting_structure": "a calculated one from the Alexandria database"}, "values": {"anisotropy_constant_MJ_per_m3": null}, "ground_state": {"method": "r²SCAN", "program": "dft", "energy_above_hull_meV_per_atom": 65, "magnetic_order": "ferromagnetic"}, "notes_on_the_results": {"notes": ["None of the figures below is given as a value, since it is an oxide or a halide that comes out as a metal, which is often false and then spoils the anisotropy.", "Spin–orbit coupling is added to the collinear state by second variation. In r²SCAN the spin moments within atomic spheres are O1 0.35, O2 0.17 μB. The net spin moment gives μ₀M = 0.11 T.", "The spins come out lying in the plane at right angles to c. Along c they cost 0.0049 meV per magnetic atom more, so K = −0.0107 MJ/m³, to within about 0.0167 from the k-points and their smearing.", "Orbital moments within atomic spheres, in second variation, with the spins along c and then along a, and positive where parallel to the atom's spin: O1 0.007 and 0.007; O2 0.003 and 0.003 μB.", "The remaining notes are on the crystal's structure and ground state.", "The ground state's Fermi level lies about 0.4 eV below a gap of about 4.3 eV, with 2 holes between them for every 15 atoms."]}, "run_times": {"this_property": ["r²SCAN single point with force-theorem magnetic anisotropy, 2 runs (15 atoms, 240 k-points, spin-polarised): 42 s and 94 s (1,920-point k-mesh for the non-self-consistent bands) on 16 vCPUs (AMD EPYC).", "pymatgen, Ewald sums of magnetic dipoles: 2 s on 4 vCPUs (AMD EPYC).", "Together these used 36 vCPU-minutes."]}}